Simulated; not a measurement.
{"formula": "CsBa2Ta3O10", "space_group": "P4/mmm", "property": "point defect", "of": {"defect": "K on Ba's site"}, "method": {"name": "r²SCAN supercell at one k-point, searched from several starting structures in PBEsol, relaxed in VASP, given its energies by single points in our DFT code, corrected for its size, and set against HSE06's band edges", "program": "VASP 6.6.1 for the supercells' structures, with our DFT code for their energies, our DFT code for the band edges and the permittivity, and pydefect 0.10.1 for the correction", "known_error": "Twenty-four acceptors' levels were 0.26 eV from measured ones on average, and mostly too deep; formation energies were 0.5 eV off for Schottky and Frenkel pairs, nearly all in halides, and a like calculation of neutral oxygen vacancies was 0.8 eV off. All those tests but the oxygen vacancies' had VASP's energies for the supercells, and not our DFT code's. The cells weren't relaxed again in our DFT code, which would usually change the energies only slightly."}, "notes": ["Charges from +1 to −1 were calculated, in a supercell of 128 atoms whose images lie 11.2 Å apart. There, at one mean-value k-point, away from Γ, VASP relaxed ten defect structures with PBEsol, and then, with r²SCAN, the best at each charge that the defect held. A relaxation stops, often at its first step in the second functional, once it is predicted to gain under 4 meV more in the first or 8 meV in the second, and that gain is counted. One that runs out of steps may have up to 50 meV left. The size correction (after Kumagai and Oba) uses a static permittivity of 15 to 35 by axis.", "Only the nearest neighbours are listed, so longer bonds may be left out. In such a compound of Ta, HSE06's gap may be too wide as well as too narrow, and the levels' depths err with it. The edges' error also passes into the formation energies of charged states, and of those with a shallow or localised carrier.", "The remaining notes are on the crystal's structure and ground state.", "The gap in r²SCAN is typically 20 to 30% too narrow, by our tests."], "caution": "Some of these results are doubtful; see the notes after them.", "values": {"host_band_gap_eV": 3.38, "stable_charges": [-1], "further_charges_may_be_stable": true, "transition_levels": [], "formation_energy_with_fermi_level_at_valence_band_top_eV": {"-1": 2.46}, "formation_energy_with_fermi_level_in_mid_gap_eV": 0.77, "growth_for_these_energies": {"favours_the_defect": "most", "chemical_potentials_from_elements_at_0_K_eV": {"K": -2.67, "Ba": -5.72}, "in_equilibrium_with": ["O₂ gas at 1000 K and 1 bar", "solid Cs₃Ta₅O₁₄ from the Materials Project", "solid Cs₈Ta₆O₁₉ from the Materials Project", "solid KTaO₃ from the Materials Project"]}}, "structure": {"cell": {"a": 3.963, "c": 15.901}, "sites": [["Cs", "1a", 0, 0, 0], ["Ba", "2g", 0, 0, 0.3566], ["Ta", "1d", 0.5, 0.5, 0.5], ["Ta", "2h", 0.5, 0.5, 0.2109], ["O", "2e", 0, 0.5, 0.5], ["O", "2h", 0.5, 0.5, 0.1001], ["O", "2h", 0.5, 0.5, 0.376], ["O", "4i", 0, 0.5, 0.2357]], "relaxed_in": "r²SCAN", "starting_structure": "a calculated one, made by putting other elements into a structure from the Materials Project or the Crystallography Open Database and relaxing it with the learned potential PET-OMat"}, "ground_state": {"method": "r²SCAN", "program": "our DFT code", "energy_above_hull_meV_per_atom": 0, "magnetic_order": "none"}, "notes_on_the_results": {"notes": ["Aligned by the mean electrostatic potential, HSE06's valence-band top lies 0.73 eV below r²SCAN's, and its conduction-band bottom 0.22 eV above r²SCAN's, whose gap is 2.43 eV with the supercell's settings. These values leave out spin–orbit coupling, which hardly changes the ground state's gap. Unless it is said below, a deep level stays put while those edges move, so its depth changes by that edge's shift.", "The formation energies and levels are from single points in our DFT code with r²SCAN, at the same k-point, on the structures that VASP relaxed: the perfect cell's and the defect's at charges of +1, 0 and −1, and also as the trapped hole distorts it. The elements' energies are our DFT code's too, as the chemical potentials are. The structures, the spins, the orbitals that decide which states count and the relaxation that follows a capture are VASP's. So are r²SCAN's own gap and band edges above, and the energy by which the perfect crystal traps a carrier, which therefore compares only roughly with the energies here.", "It isn't known whether the defect can turn positive.", "At a charge of −1, it has 12 O at 2.80 to 3.06 Å, where Ba had 12 O at 2.76 to 3.02 Å. At a charge of 0 the defect has the localised hole. 77% of its orbital is on one O. The O's 2 bonds to Ta, of 1.95 to 2.64 Å, change by between −0.06 and +0.28 Å, its 3 bonds to Ba, of 2.80 Å, lengthen by between 0.02 and 0.06 Å, and its bond to K, of 2.85 Å, hardly changes.", "At a charge of +1 it or the atoms near it can rearrange, but the best such structure that was found misses being stable by 0.28 eV where it comes nearest: it has 12 O at 2.69 to 2.99 Å, where Ba had 12 O at 2.76 to 3.02 Å, and one O atom has moved 1.4 Å off its site, and two O have formed a bond of 1.53 Å.", "The following capture's numbers are only for information, and aren't settled, since the energy of one of its two charges isn't. At a charge of 0 the defect can capture an electron from the conduction-band bottom, which frees 2.74 eV. The atoms then move, by 3.3 amu^½ Å in mass-weighted distance, and give 1.23 eV to phonons, so the emission peaks at 1.50 eV. Of that relaxation, 0.31 eV is the correction for the cell's size, mostly for the ions' polarisation beyond it. The motion and its forces are only those within the cell. By the forces that set off that motion, the phonons' mean energy is 52 meV, and so the Huang–Rhys factor is 24. That makes the band 0.60 eV wide at half its height in the cold, and 0.68 eV at 300 K. The two states' parabolas cross 0.46 eV up, which is the classical barrier to capture without light. Any error in HSE06's gap passes into these energies.", "A hole traps itself beside it by 0.62 eV, and in the perfect crystal by 0.51 eV, both by VASP, so the defect hardly binds it, and the energy and levels at a charge of 0 aren't counted.", "These numbers aren't settled, and are only for information. With the Fermi level at the valence-band top, the formation energy came out at 2.10 eV at a charge of +1 and 1.82 eV at 0. A localised carrier's energy is from an orbital of the distorted cell without it, and moves with its band edge from r²SCAN to HSE06. Counted from the valence-band top, the runs put the level (0/−1) at 0.64 eV.", "O₂ is taken as no richer than at 1000 K and 1 bar, and all else is at 0 K. With the Fermi level less than 0.92 eV below the conduction-band bottom its energy is below zero, so it would form until it had pushed the Fermi level back."]}, "run_times": {"this_property": ["Our DFT code, HSE06 single point with band energies (16 atoms, 36 k-points, bands at 3 k-points): 77 s on 16 vCPUs (Intel Xeon).", "Our DFT code, r²SCAN single point with band energies (16 atoms, 98 k-points, bands at 4 k-points): 19 s on 4 vCPUs (Intel Xeon).", "Our DFT code, r²SCAN DFPT Γ-point phonons, permittivity and Born charges with their ground state (16 atoms, 64 k-points, further k-points of its own for the field's response): 50 s on 16 vCPUs (Intel Xeon).", "pydefect, finite-size charge corrections, 20 runs: 2 to 7 s each on 4 vCPUs, summing to 73 s.", "Our DFT code, r²SCAN single point, 5 runs (128 atoms, 1 k-point): from 2.4 min (charged cell) to 6.1 min (spin-polarised) on 4 vCPUs (Intel Xeon), summing to 17 min.", "Our DFT code, r²SCAN single point with band energies (16 atoms, 98 k-points, bands at 18 k-points): 29 s on 4 vCPUs (Intel Xeon).", "Its runs, timed or not, include those on the perfect crystal, and any on an element, but not those behind its hull of competing phases."]}}